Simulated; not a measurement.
{"formula": "CmIr2", "space_group": "Fd-3m", "property": "optical response and colour of a metal", "method": {"name": "r²SCAN", "program": "dft", "known_error": "In our tests on 21 metals, its reflectance near 633 nm missed the measured one by 4 percentage points in the median, but by 19 to 28 in copper, TiN and AuAl₂, and in an earlier test by 38 in VN."}, "notes": ["The spectrum is that of independent particles, without local fields or spin–orbit coupling. The free electrons' damping isn't calculated, but taken as 0.1 eV. The transitions between bands are smeared by 0.1 eV, and their lifetimes, which would smooth peaks and dips, are left out.", "A reflectance is a flat surface's at normal incidence, and the colour is that of its mirror reflection in daylight. They and ε are means over polarisations. The film is free-standing and has that mean ε, and the sunlight is AM1.5G. The sphere is far smaller than the wavelength, and a value for a range is a mean over photon energy.", "These are the figures of the magnetic order that is given, and can change much with that order. The plasma energy and colour can be far off if the moments are false. Correlation, which makes the electrons of a narrow f band heavier, is left out, so the real plasma energies are probably lower. r²SCAN misplaces the f levels of Cm, so the transitions from or to them are unreliable.", "The lowest plasmon is taken as the first energy at which ε₁ rises through zero with an ε₂ under 2, or under 5 if that zero is sharp. The strongest peak of energy loss can lie far higher. Over 8 eV ε₁ often grazes zero, so the plasmon can be many eV wide, and another zero could have counted. Its energy hasn't been tested against measurement.", "The remaining notes are on the crystal's structure and ground state.", "Nearly all the compounds of Cm from which the hull is built are copies of like elements' compounds, so a missing competing phase is likelier than usual.", "r²SCAN can choose the wrong magnetic order in a metal."], "caution": "The crystal's structure or ground state is in some doubt; see the notes after the results.", "values": {"unscreened_plasma_energy_of_free_electrons_eV": 2.83, "lowest_plasmon_eV": 14.93, "interband_onset_eV": null, "reflectance_percent": {"450 nm": 63, "550 nm": 64, "633 nm": 68, "650 nm": 67}, "permittivity_at_633_nm": {"ε1": -10, "ε2": 39}, "interband_ε2": {"0.5 eV": 84, "0.75 eV": 76, "1 eV": 66, "1.25 eV": 47, "1.5 eV": 48, "2 eV": 36, "3 eV": 14, "5 eV": 9.2}, "plasmonic_quality_−ε1/ε2_at_633_nm": 0.26, "colour_CIELAB": {"L*": 85, "a*": 1, "b*": 3, "C*": 3}, "sunlight_absorbed_by_an_opaque_piece_percent": 34, "daylight_through_a_10_nm_film_percent": 14, "absorption_of_a_small_sphere_in_water_um2_per_um3": {"400 to 700 nm": 12, "700 to 1350 nm": 2.9}, "mean_interband_ε2_from_800_to_2500_nm": 62}, "structure": {"origin_choice": 2, "cell": {"a": 7.591}, "sites": [["Cm", "8a", 0.125, 0.125, 0.125], ["Ir", "16d", 0.5, 0.5, 0.5]], "relaxed_in": "r²SCAN", "starting_structure": "a measured one from the Crystallography Open Database"}, "ground_state": {"method": "r²SCAN", "program": "dft", "energy_above_hull_meV_per_atom": 0, "magnetic_order": "ferromagnetic"}, "notes_on_the_results": {"notes": ["The mean ε₁ first rises through zero at 0.25 eV, but with an ε₂ of 175 that is too damped to count as a plasmon. The lowest zero that is sharp, or has little loss, is the plasmon at 14.93 eV.", "The mean ε₂ of the transitions between bands is already over 1 at 0.3 eV, the lowest energy that is looked at, so no onset is given. A clear window, in which it stays under 1 just above the plasmon, is looked for only where the plasmon lies under 5 eV.", "The absorption of a small sphere of it in water has no strong, clear peak between 0.5 and 5 eV, but rises to 58 μm² per μm³ by 5 eV. The sphere's plasmon needs ε₁ near −3.5 and a small ε₂.", "The remaining notes are on the crystal's structure and ground state.", "Spin–orbit coupling takes the ground state's density of states at the Fermi level from 0.45 to 0.65 per eV per atom. So large a change may come from a sharp peak, and is then unreliable."]}, "run_times": {"this_property": ["r²SCAN single point with independent-particle optics (6 atoms, 1,024 k-points, 77 empty bands, spin-polarised): 9.5 min on 4 vCPUs (AMD EPYC)."]}}